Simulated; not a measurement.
{"formula": "LuNbO4", "space_group": "C2/c", "property": "surface energy and band edges", "of": {"face": "(0 1 0)", "termination": "2 O, with Lu at 0.91 Å beneath it as cut"}, "method": {"name": "r²SCAN on a slab, with HSE06 for the band edges that are marked so", "program": "dft", "known_error": "In our tests on ten faces, ionisation energies were on average 0.4 eV off in HSE06 and 0.8 in r²SCAN, and up to 1.1 and 1.7 too low (MgO), and seven faces' affinities 0.3 and 0.4 eV off on average, and up to 0.9 and 1.2; the surface energy is untested."}, "notes": ["The cut breaks 15.2 Lu–O (2.33 Å) bonds per nm², for the two new faces together.", "The slab is bare and stoichiometric. A learned potential (PET-OMat) chose its cut and starting positions, from which r²SCAN relaxed it, with its middle held. A reconstruction may have been missed.", "The remaining notes are on the crystal's structure and ground state.", "In a wide-gap oxide of Ti, V, Nb, Ta, Mo or W, the gap in r²SCAN is typically 0 to 15% below the measured edge of absorption, by our tests."], "structure": {"cell": {"a": 7.015, "b": 10.833, "c": 5.054, "beta": 132.18}, "sites": [["Lu", "4e", 0, 0.1282, 0.25], ["Nb", "4e", 0, 0.6098, 0.25], ["O", "8f", 0.1652, 0.2881, 0.6631], ["O", "8f", 0.2498, 0.0324, 0.7931]], "relaxed_in": "r²SCAN", "starting_structure": "a calculated one from the Materials Project", "slab": {"atoms": 36, "thickness_A": 16.3, "surface_cell": {"a": 5.05, "b": 5.21, "gamma": 93.8}}}, "values": {"surface_energy_J_per_m2": 0.82, "ionisation_energy_eV": 7.84, "electron_affinity_eV": 3.74, "ionisation_energy_hse06_eV": 8.6, "electron_affinity_hse06_eV": 3.37, "gap_at_face_eV": 4.09, "tensile_surface_stress_averaged_over_directions_N_per_m": 1.4, "outer_atoms_move_out_from_slab_middle_A": {"O": -0.03}}, "ground_state": {"method": "r²SCAN", "program": "dft", "energy_above_hull_meV_per_atom": 0, "magnetic_order": "none"}, "run_times": {"this_property": ["The learned potential PET-OMat, first guess at the structure, which DFT may not use (12 atoms): 12 s on 4 vCPUs (Intel Xeon).", "The learned potential PET-OMat, screening and relaxations of candidate slabs, 3 runs (at most 128 atoms): from 63 s (1 face) to 5.8 min (14 faces) on 16 vCPUs (Intel Xeon), summing to 8.3 min.", "r²SCAN relaxation in a fixed cell, 6 runs (cell with vacuum): from 27 s (24 atoms, 16 k-points, 5 steps) to 2.9 min (60 atoms, 12 k-points, 9 steps) on 16 vCPUs (AMD EPYC), summing to 10 min.", "r²SCAN single point, 8 runs: from 5 s (12 atoms, 80 k-points) to 52 s (36 atoms, 16 k-points, cell with vacuum) on 4 vCPUs, summing to 2.3 min.", "r²SCAN single point, 4 runs (16 k-points, cell with vacuum): from 18 s (36 atoms) to 39 s (60 atoms) on 16 vCPUs (AMD EPYC), summing to 1.9 min.", "r²SCAN single point with band energies, 3 runs (16 k-points, cell with vacuum): from 27 s (36 atoms, bands at 38 k-points) to 1.7 min (60 atoms, bands at 29 k-points) on 16 vCPUs (AMD EPYC), summing to 3.6 min.", "r²SCAN single point with band energies, 2 runs (12 atoms, bands at 1 k-point): 4 s (45 k-points) and 5 s (48 k-points) on 4 vCPUs (AMD EPYC).", "HSE06 single point with band energies (12 atoms, 45 k-points, bands at 6 k-points): 61 s on 16 vCPUs (Intel Xeon).", "HSE06 single point, 3 runs (cell with vacuum): from 2.4 min (24 atoms, 9 k-points) to 3.7 min (36 atoms, 6 k-points) on 16 vCPUs (AMD EPYC), summing to 9.7 min.", "Together these used 9.4 vCPU-hours.", "These runs were for 3 cuts of its faces together."]}}